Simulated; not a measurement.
{"formula": "BN", "space_group": "P6_3mc", "property": "point defect", "of": {"defect": "interstitial H"}, "method": {"name": "r²SCAN supercell at one k-point, searched from several starting structures in PBEsol, corrected for its size, and set against HSE06's band edges", "program": "VASP 6.6.1, with our DFT code for the band edges and the permittivity, and pydefect 0.10.1 for the correction", "known_error": "Hydrogen's levels were 0.07 eV from measured ones on average in eight semiconductors, though in wide gaps it came out deep where a shallow state is also seen; formation energies were 0.5 eV off for Schottky and Frenkel pairs, nearly all in halides, and a like calculation of neutral oxygen vacancies was 0.8 eV off."}, "notes": ["Charges from +1 to −1 were calculated, in a supercell of 128 atoms whose images lie 9.8 Å apart. There, at one mean-value k-point, away from Γ, VASP relaxed ten defect structures with PBEsol, and then, with r²SCAN, the best at each charge that the defect held. A relaxation stops, often at its first step in the second functional, once it is predicted to gain under 4 meV more in the first or 8 meV in the second, and that gain is counted. One that runs out of steps may have up to 50 meV left. The size correction (after Kumagai and Oba) uses a static permittivity of 6.7 to 7.2 by axis.", "H₂ is taken as no richer than at 1000 K and 1 bar, and all else is at 0 K.", "The remaining notes are on the crystal's structure and ground state.", "The gap in r²SCAN is typically 20 to 30% too narrow, by our tests."], "caution": "Some of these results are doubtful; see the notes after them.", "values": {"host_band_gap_eV": 6.53, "stable_charges": [1, -1], "further_charges_may_be_stable": true, "transition_levels": [{"charges": "+1/-1", "above_valence_band_eV": 3.71, "below_conduction_band_eV": 2.83}], "formation_energy_with_fermi_level_at_valence_band_top_eV": {"+1": 2.31, "0": 6.02, "-1": 9.72}, "formation_energy_with_fermi_level_in_mid_gap_eV": 5.57, "growth_for_these_energies": {"favours_the_defect": "most", "chemical_potentials_from_elements_at_0_K_eV": {"H": -0.71}, "in_equilibrium_with": ["H₂ gas at 1000 K and 1 bar"]}, "capture_of_a_carrier": {"charge_before": -1, "captures": "hole", "zero_phonon_line_eV": 3.7, "relaxation_energy_eV": 1.75, "mean_phonon_energy_meV": 102, "huang_rhys_factor": 17.2, "classical_barrier_to_nonradiative_capture_eV": 0.54, "emission_peak_if_radiative_eV": 1.95, "emission_width_at_300_K_eV": 1.01}}, "structure": {"cell": {"a": 2.544, "c": 4.208}, "sites": [["B", "2b", "1/3", "2/3", 0], ["N", "2b", "1/3", "2/3", 0.3746]], "relaxed_in": "r²SCAN", "starting_structure": "a calculated one from the Materials Project"}, "ground_state": {"method": "r²SCAN", "program": "our DFT code", "energy_above_hull_meV_per_atom": 78, "magnetic_order": "none"}, "notes_on_the_results": {"notes": ["Aligned by the mean electrostatic potential, HSE06's valence-band top lies 0.69 eV below r²SCAN's, and its conduction-band bottom 0.12 eV above r²SCAN's, whose gap is 5.72 eV with the supercell's settings. Unless it is said below, a deep level stays put while those edges move, so its depth changes by that edge's shift.", "The level (+1/−1) takes more than one electron at once, but there the charge 0 lies 0.01 eV higher, so near that a negative U isn't shown.", "At a charge of +1, it has 1 N at 1.04 Å. At a charge of −1, it has 1 B at 1.15 Å.", "At a charge of −1 the defect can capture a hole from the valence-band top, which frees 3.70 eV. The atoms then move, by 1.5 amu^½ Å in mass-weighted distance, and give 1.75 eV to phonons, so the emission peaks at 1.95 eV. Of that relaxation, 0.16 eV is the correction for the cell's size, mostly for the ions' polarisation beyond it. The motion and its forces are only those within the cell. By the forces that set off that motion, the phonons' mean energy is 102 meV, and so the Huang–Rhys factor is 17. That makes the band 0.99 eV wide at half its height in the cold, and 1.01 eV at 300 K. The two states' parabolas cross 0.54 eV up, which is the classical barrier to capture without light. Any error in HSE06's gap passes into these energies. This capture is at the level (0/−1), 3.70 eV above the valence-band top and 2.83 eV below the conduction-band bottom. That isn't among the levels above, since the state at a charge of 0 misses being stable by 0.01 eV where it comes nearest. In that state, with one unpaired electron and 48% of the atoms' spin on one H, it has 3 B at 1.59 Å and 6 N at 1.78 to 1.90 Å. Stiff modes rule the phonons' mean energy, so the Huang–Rhys factor is a lower bound. In our tests in GaN, this method's emission peaks were 0.15 to 0.9 eV too low.", "Only the nearest neighbours are listed, so longer bonds may be left out. HSE06 often makes so wide a gap too narrow, by a few tenths of an eV or, in the widest, by over 2 eV, so levels may lie further from one edge or both than is given, and one just inside the true gap may be missed. The edges' error also passes into the formation energies of charged states, and of those with a shallow or localised carrier.", "The remaining notes are on the crystal's structure and ground state.", "The crystal lies 78 meV per atom above another structure of this formula, a measured one (COD 9008997) in space group P6_3/mmc, whose strongest bonds, judged by their lengths, form layers."]}, "run_times": {"this_property": ["Our DFT code, r²SCAN single point (4 atoms, 486 k-points): 4 s on 4 vCPUs (AMD EPYC).", "Our DFT code, HSE06 single point with band energies, 2 runs (4 atoms, 320 k-points, bands at 1 k-point): 5 to 6 s each on 16 vCPUs (AMD EPYC).", "Our DFT code, r²SCAN single point with band energies (4 atoms, 1,008 k-points, bands at 4 k-points): 5 s on 4 vCPUs (AMD EPYC).", "Our DFT code, r²SCAN DFPT Γ-point phonons, permittivity and Born charges with their ground state (4 atoms, 486 k-points, further k-points of its own for the field's response): 9 s on 4 vCPUs (AMD EPYC).", "pydefect, finite-size charge corrections, 11 runs: 2 to 3 s each on 4 vCPUs (AMD EPYC), summing to 25 s.", "Its runs, timed or not, include those on the perfect crystal, and any on an element, but not those behind its hull of competing phases."]}}